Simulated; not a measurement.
{"formula": "EuH2SiO4", "space_group": "I-42d", "property": "magnetic ground state among collinear orders", "method": {"name": "r²SCAN", "program": "dft", "known_error": "On compounds whose moments are Eu's in our tests, it told rightly whether a magnet has a net moment or is an antiferromagnet in 40 of 65, gave a net moment to 25 of the 51 antiferromagnets, and gave moments to all 6 that have no magnetic order. Its competing phases and elements may have used any of our builds. Put on one zero, their energies agreed within 0.13 meV per atom in nine of ten, but about one magnetic run in fifty ended in another state."}, "notes": ["The moments are spins alone, and a site's is that within a sphere whose radius is about 0.4 of its atom's shortest bond.", "r²SCAN can make the volume of a compound of divalent Eu 5% too small.", "r²SCAN puts europium's filled 4f states too high, so the real gap may be much wider than r²SCAN's."], "caution": "Some of these results are doubtful; see the notes after them.", "structure": {"cell": {"a": 7.19, "c": 6.547}, "sites": [["Eu", "4a", 0, 0, 0], ["H", "8d", 0.3314, 0.25, 0.125], ["Si", "4b", 0, 0, 0.5], ["O", "16e", 0.083, 0.6651, 0.8962]], "relaxed_in": "r²SCAN", "starting_structure": "a calculated one, made by putting other elements into a structure from the Materials Project or the Crystallography Open Database and relaxing it with the learned potential PET-OMat"}, "values": {"magnetic_order": "ferromagnetic", "kind_of_order_is_decided_in_this_method": true, "net_moment_μB_per_formula_unit": 7.0, "magnetisation_T": 0.96, "site_moments_μB": {"Eu": 6.79}, "list_of_orders": [{"order": "parallel spins", "energy_meV_per_magnetic_atom": 0}, {"order": "spins opposed in 1/4 of the Eu–Eu pairs at 3.95 Å and none at 7.19 Å", "energy_meV_per_magnetic_atom": 1.1}, {"order": "spins opposed in 1/4 of the Eu–Eu pairs at 3.95 Å and half at 7.19 Å", "energy_meV_per_magnetic_atom": 1.1}, {"order": "spins opposed in half of the Eu–Eu pairs at 3.95 Å and all at 7.19 Å", "energy_meV_per_magnetic_atom": 1.9}, {"order": "spins opposed in all of the Eu–Eu pairs at 3.95 Å and none at 7.19 Å", "energy_meV_per_magnetic_atom": 3.4}]}, "ground_state": {"method": "r²SCAN", "program": "dft", "energy_above_hull_meV_per_atom": 40}, "notes_on_the_results": {"notes": ["By their coarse meshes of k-points, the list's energies can be several meV off.", "Another structure of this formula, one from OQMD in space group Fdd2, lies 11 meV per atom below the crystal.", "This is the lowest state found from seven collinear starts. The list's distances and energies, per Eu, are from rougher runs with fewer k-points, on the structure relaxed from parallel spins. With the full k-points, and relaxed only where that promised a gain, the best other state (spins opposed in 1/4 of the pairs at 3.95 Å and half at 7.19 Å) lies 1.1 meV per Eu higher. The list leaves out further states, from +2.0 up."]}}